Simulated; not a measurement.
{"title": "On fluorinated β-Ga₂O₃(010), with 11.6 F per nm², one Ga atom takes 2 N₂H₄", "sort": "ligand addition", "process": "A model of a step in thermal atomic layer etching. Materials and reagents are varied systematically, so this pair needn't be a known or workable etch.", "surface": "fluorinated β-Ga₂O₃(010), with 11.6 F per nm². The reacting atom is one of the top Ga atoms, chosen for its bonds to F. It starts with 3 F and 2 O as neighbours, of which no F is terminal.", "notation": "Each energy is that of its equation's right side less the left, so it's negative where energy is released. What isn't in square brackets is a gas.", "series": [{"series": "On fluorides and fluorinated surfaces, a metal atom takes 2 N₂H₄", "what_changes": "the surface", "here": "fluorinated β-Ga₂O₃(010), with 11.6 F per nm²"}, {"series": "On fluorinated β-Ga₂O₃(010), with 11.6 F per nm², one Ga atom takes 2 of a neutral base", "what_changes": "the ligand", "here": "N₂H₄"}, {"series": "On fluorinated β-Ga₂O₃(010), with 11.6 F per nm², one Ga atom takes one N₂H₄ after another", "what_changes": "their number", "here": 2}], "method": {"slab": "The slab was cut from the bulk crystal, with 6 planes, of which the lowest 2 are held. Some of the top layer's O were each exchanged for two F, at places that were sought with the learned potential PET-MAD and ranked in r²SCAN+rVV10. Its back has the same ending, which is held too. For this record DFT relaxed all but the 48 held atoms of the slab's 136 (Ga₄₈O₅₆F₃₂), in a periodic cell of 11.59 by 12.21 Å at 104° (1.37 nm²) that is 30 Å high.", "dft": "Plane-wave PAW DFT in our DFT code, with a cutoff of 570 eV (around which the plane waves fade out), the Γ point alone, Gaussian smearing of 0.02 eV and a dipole correction. Each gas is one molecule in a box, at the same cutoff. Structures were converged on r²SCAN+rVV10's own forces, to 0.03 eV/Å unless a doubt says otherwise, by our optimiser, in which a learned potential only chooses the next point. Each energy is then a single point with a search for lower electronic states, magnetic ones included. The values in HSE06-D3(BJ), rev-vdW-DF2, RPBE and ωB97M-V are such single points on r²SCAN+rVV10's structures, and not those methods' own minima or saddles. RPBE has no dispersion term, so can put a state that dispersion binds, as it does a large adsorbed molecule, far too high.", "search": "Each changed surface was searched with the potential PET-MAD-S 1.6, learned from r²SCAN without spin, with D3(BJ) added, in 144 to 624 relaxations from random starts, short hot dynamics, ligands placed anew and hops of anions. Only forms in which every ligand is whole and bonded to the reacting atom, and no other metal atom has moved by over 1.6 Å, were counted. Those counts include a deeper search, from new starts and with more moves of anions, for the surface with 2 N₂H₄ on its Ga atom and the surface without its Ga atom and 3 F. The vacancy was also searched without the limit on moves. Molecules' shapes and spins were searched with the learned potential OrbMol-v2. DFT relaxed the lowest one or few of each, and its own lowest is given. A lower form may exist."}, "known_errors": ["This sort of step hasn't been checked against measurements on surfaces.", "A search with twice the effort and another seed led DFT to a form of one of the changed surfaces over 0.1 eV lower in 11 of 46 repeated cases (by up to 1.33 eV). Those repeats were made without any deeper search. On halides, slabs with 1.5 to 2.1 times the atoms changed 12 cases' energies by 0.076 eV on average (2.1% of their mean size), and by at most 0.22. VASP, on the same structures and where it found the same total moments, changed 26 cases' energies by 0.035 eV on average (1.3% of their mean size), and by at most 0.18. A finer k-mesh changed 24 cases' energies by 0.007 eV on average (0.2% of their mean size), and by at most 0.08.", "With two or more ligands on the atom, one search alone can miss a far lower form. ", "Molecules and crystals passed our check of the changes between like cases, against measured or tabulated enthalpies, which include the vibrations that these energies lack. r²SCAN+rVV10's mean errors, with their shares of the enthalpies' mean size, were 0.17 eV (5%) for 19 sublimations of halides, 0.10 eV (9%) for 13 gaseous dimers and adducts, 0.31 eV (33%) for 9 gas reactions that each exchange two to four F for Cl (half of it from InF₃ alone) and 0.33 eV (35%) for 4 reactions that form gaseous acetylacetonates. In the first two groups its values mostly lie above the enthalpies. On r²SCAN+rVV10's structures the four shares were 4, 8, 50 and 52% in HSE06-D3(BJ); 11, 10, 39 and 46% in rev-vdW-DF2; 43, 42, 41 and 53% in RPBE; 4, 5, 35 and 24% in ωB97M-V.", "Energies are electronic ones, extrapolated to no smearing, with no zero-point, thermal or entropy terms and no spin–orbit coupling. They hold for this slab and coverage, and the slab's size wasn't varied for this case.", "These are differences between minima. No barrier was calculated, nor any decomposition of the ligands, and each gas is the one written molecule, though some would condense or form larger ones."], "values": [{"quantity": "energy to take up the last ligand", "definition": "[the surface with 1 N₂H₄ on its Ga atom] + N₂H₄ → [the surface with 2 N₂H₄ on its Ga atom]", "eV": {"r²SCAN+rVV10": -1.35, "HSE06-D3(BJ)": -1.19, "rev-vdW-DF2": -1.08, "RPBE": -0.06, "ωB97M-V": -1.23}, "agreement": "The 4 methods with dispersion agree on the sign, and span 0.27 eV, or 20% of r²SCAN+rVV10's value. RPBE, without dispersion, has the same sign as r²SCAN+rVV10."}, {"quantity": "energy for the atom to leave with its ligands", "definition": "[the surface with 2 N₂H₄ on its Ga atom] → [the surface without its Ga atom and 3 F] + GaF₃(N₂H₄)₂", "eV": {"r²SCAN+rVV10": 5.69, "HSE06-D3(BJ)": 5.09, "rev-vdW-DF2": 4.58, "RPBE": 1.73, "ωB97M-V": 5.6}, "agreement": "The 4 methods with dispersion agree on the sign, and span 1.11 eV, or 20% of r²SCAN+rVV10's value. RPBE, without dispersion, has the same sign as r²SCAN+rVV10."}, {"quantity": "energy for the atom to leave as its plain halide", "definition": "[the starting surface] → [the surface without its Ga atom and 3 F] + GaF₃", "eV": {"r²SCAN+rVV10": 4.97, "HSE06-D3(BJ)": 4.35, "rev-vdW-DF2": 3.98, "RPBE": 2.21, "ωB97M-V": 4.9}, "agreement": "The 4 methods with dispersion agree on the sign, and span 0.99 eV, or 20% of r²SCAN+rVV10's value. RPBE, without dispersion, has the same sign as r²SCAN+rVV10."}, {"quantity": "energy of the whole removal from this site", "definition": "[the starting surface] + 2 N₂H₄ → [the surface without its Ga atom and 3 F] + GaF₃(N₂H₄)₂", "eV": {"r²SCAN+rVV10": 2.02, "HSE06-D3(BJ)": 1.71, "rev-vdW-DF2": 1.42, "RPBE": 0.29, "ωB97M-V": 2.17}, "agreement": "The 4 methods with dispersion agree on the sign, and span 0.75 eV, or 37% of r²SCAN+rVV10's value. RPBE, without dispersion, has the same sign as r²SCAN+rVV10."}, {"quantity": "energy of the vacancy's healing", "definition": "[the surface without its Ga atom and 3 F] → [the surface without its Ga atom and 3 F, with its other metal atoms free to change sites]", "eV": {"r²SCAN+rVV10": -1.22, "HSE06-D3(BJ)": -1.05, "rev-vdW-DF2": -0.94, "RPBE": -0.64, "ωB97M-V": -1.12}, "agreement": "The 4 methods with dispersion agree on the sign, and span 0.28 eV, or 23% of r²SCAN+rVV10's value. RPBE, without dispersion, has the same sign as r²SCAN+rVV10."}], "notes": ["In the search for the surface with 2 N₂H₄ on its Ga atom, the learned potential met a form 0.73 eV below its own lowest, in which a ligand was no longer bonded to the reacting atom, and which DFT didn't calculate. That form was passed over, so the state may be metastable.", "With 2 N₂H₄, 1 of the surface's own F has gone to a new site, and that state's energy includes this, on which the methods can differ much.", "The energies of leaving and removal are to the vacancy at the atom's own site. Adding the energy of healing gives them once its neighbours have moved."], "states": {"about": "All of these are r²SCAN+rVV10's, unless a key names another method. An atom's number is its place in the cell, and a bonded neighbour is any atom within about 1.3 times the sum of the covalent radii. A slab's gap and edges are those of the whole thin slab at its k-points, surface states and underside included, so they aren't the material's own. Where a molecule has no bound empty level, its LUMO is a state of its box. The dipole is the whole cell's, and is positive where its positive end is on top. Numbers differ from state to state. Positions are those of the reacting atom, its ligands and their bonded neighbours, or of the atoms around a vacancy, with the vacuum along +z.", "each": [{"state": "the starting surface", "formula": "Ga₄₈O₅₆F₃₂", "bonded_neighbours_Å": {"Ga125": "O102 1.85, O116 1.87, F109 1.93, F131 1.94, F129 1.98"}, "bonds_that_tie_it_to_the_surface_Å": {"Ga125": [1.85, 1.87, 1.93, 1.94, 1.98]}, "bader_charges_e": {"Ga125": 2.11}, "gap_eV": {"r²SCAN+rVV10": 3.34, "HSE06-D3(BJ)": 4.58}, "band_edges_from_the_vacuum_eV": {"r²SCAN+rVV10": {"highest_filled": -8.92, "lowest_empty": -5.59}, "HSE06-D3(BJ)": {"highest_filled": -9.83, "lowest_empty": -5.24}}, "dipole_e_Å": 0.0, "positions_Å": "O102 4.33 -0.01 13.62; F109 5.69 2.14 14.81; O116 2.88 2.11 14.84; Ga125 4.26 0.91 15.23; F129 5.79 0.00 16.08; F131 2.89 0.00 16.27"}, {"state": "the surface with 1 N₂H₄ on its Ga atom", "formula": "Ga₄₈N₂H₄O₅₆F₃₂", "other_starts_relaxed_by_dft_lie_higher_by_eV": [0.0, 0.12, 0.13], "bonded_neighbours_Å": {"Ga125": "O116 1.87, O102 1.89, F109 1.97, F131 2.05, N137 2.00"}, "bonds_that_tie_it_to_the_surface_Å": {"Ga125": [1.87, 1.89, 1.97, 2.05]}, "ligands'_bonds_to_metal_atoms_Å": ["N₂H₄: N137–Ga125 2.00"], "rise_from_its_starting_place_Å": 0.13, "bader_charges_e": {"Ga125": 2.01, "N137": -0.78, "sum over the ligands": 0.26}, "gap_eV": {"r²SCAN+rVV10": 2.34, "HSE06-D3(BJ)": 3.47}, "dipole_e_Å": 0.35}, {"state": "the surface with 2 N₂H₄ on its Ga atom", "formula": "Ga₄₈N₄H₈O₅₆F₃₂", "other_starts_relaxed_by_dft_lie_higher_by_eV": [0.02, 0.02, 0.75, 0.75, 0.87, 0.88], "bonded_neighbours_Å": {"Ga125": "O116 1.82, O102 1.95, F109 2.01, F131 2.08, N143 2.01, N137 2.31"}, "bonds_that_tie_it_to_the_surface_Å": {"Ga125": [1.82, 1.95, 2.01, 2.08]}, "ligands'_bonds_to_metal_atoms_Å": ["N₂H₄: N137–Ga125 2.31, N138–Ga118 2.10", "N₂H₄: N143–Ga125 2.01"], "rise_from_its_starting_place_Å": 0.2, "bader_charges_e": {"Ga125": 2.01, "N137": -0.78, "N143": -0.83, "sum over the ligands": 0.41}, "gap_eV": {"r²SCAN+rVV10": 3.33, "HSE06-D3(BJ)": 4.58}, "band_edges_from_the_vacuum_eV": {"r²SCAN+rVV10": {"highest_filled": -7.7, "lowest_empty": -4.37}, "HSE06-D3(BJ)": {"highest_filled": -8.61, "lowest_empty": -4.03}}, "dipole_e_Å": 0.86, "positions_Å": "O102 4.31 0.09 13.79; F109 5.84 2.02 14.94; O116 2.80 2.18 14.75; Ga118 2.91 4.07 14.94; Ga125 4.11 1.12 15.43; F131 2.55 0.11 16.35; N137 4.08 2.78 17.03; N138 4.43 4.03 16.38; H139 4.69 2.61 17.84; H140 3.11 2.89 17.31; H141 5.41 3.98 16.13; H142 4.32 4.83 17.01; N143 5.05 0.17 16.95; N144 6.06 0.96 17.63; H145 5.43 -0.75 16.73; H146 4.29 0.01 17.61; H147 6.71 0.29 18.02; H148 6.58 1.46 16.91"}, {"state": "N₂H₄", "formula": "N₂H₄", "other_starts_relaxed_by_dft_lie_higher_by_eV": [0.12], "bader_charges_e": {"N1": -0.69}}, {"state": "the surface without its Ga atom and 3 F", "formula": "Ga₄₇O₅₆F₂₉", "other_starts_relaxed_by_dft_lie_higher_by_eV": [0.31], "bonded_neighbours_Å": {"Ga125": "F129 1.74, O103 1.90, O102 1.94, O115 1.96, O113 2.07", "O115": "Ga117 1.78, Ga99 1.89, Ga125 1.96", "O102": "Ga81 1.84, Ga98 1.87, Ga125 1.94", "Ga117": "F131 1.72, F110 1.94, O115 1.78, O90 1.88", "F129": "Ga125 1.74", "F127": "Ga124 1.72", "Ga97": "O112 1.91, O101 1.92, O85 1.93, O105 2.07, O73 2.13, F110 1.94", "Ga124": "F127 1.72, F109 1.87, O114 1.83, O101 1.87"}, "gap_eV": {"r²SCAN+rVV10": 3.19, "HSE06-D3(BJ)": 4.46}, "dipole_e_Å": -0.48, "positions_Å": "Ga97 4.27 13.74 13.60; O102 1.35 11.76 13.66; O115 -0.17 13.72 14.86; Ga117 1.11 14.94 15.05; Ga124 4.48 10.82 15.21; Ga125 -0.06 11.77 14.98; F127 4.19 11.77 16.62; F129 -0.16 11.69 16.72"}, {"state": "GaF₃(N₂H₄)₂", "formula": "GaN₄H₈F₃", "bonded_neighbours_Å": {"Ga1": "F3 1.80, F2 1.80, F4 1.81, N11 2.07, N5 2.07"}, "bader_charges_e": {"Ga1": 2.04, "F2": -0.78, "F3": -0.78, "F4": -0.78, "N5": -0.76, "N11": -0.76}, "homo_lumo_gap_eV": {"r²SCAN+rVV10": 5.61, "HSE06-D3(BJ)": 6.28}, "positions_Å": "Ga1 7.78 8.98 7.68; F2 8.46 8.69 6.04; F3 6.03 9.20 8.02; F4 8.94 9.05 9.07; N5 8.07 11.01 7.39; N6 9.47 11.33 7.12; H7 7.79 11.55 8.20; H8 7.53 11.37 6.62; H9 9.96 10.91 7.91; H10 9.71 10.72 6.35; N11 7.55 6.95 8.02; N12 7.04 6.68 9.37; H13 8.42 6.45 7.93; H14 6.90 6.52 7.37; H15 6.20 7.26 9.42; H16 7.70 7.16 9.97"}, {"state": "GaF₃", "formula": "GaF₃", "bonded_neighbours_Å": {"Ga1": "F4 1.72, F2 1.72, F3 1.72"}, "bader_charges_e": {"Ga1": 2.07, "F4": -0.69}}, {"state": "the surface without its Ga atom and 3 F, with its other metal atoms free to change sites", "formula": "Ga₄₇O₅₆F₂₉", "other_starts_relaxed_by_dft_lie_higher_by_eV": [0.27, 0.5], "bonded_neighbours_Å": {"Ga124": "O112 1.88, O114 1.89, O102 1.91, O103 1.95, F127 1.94", "O114": "Ga116 1.81, Ga124 1.89, Ga99 1.94", "O102": "Ga81 1.82, Ga98 1.89, Ga124 1.91", "Ga116": "F130 1.72, F126 1.92, O114 1.81, O90 1.85", "F127": "Ga125 1.87, Ga124 1.94", "Ga97": "O85 1.89, O111 1.89, O101 1.93, O105 2.02, O73 2.20, F126 1.94", "Ga98": "O86 1.87, O112 1.88, O102 1.89, O107 1.96, O74 1.98", "Ga125": "F128 1.86, F127 1.87, F110 1.90, F109 1.90, O103 2.02, O104 2.03"}, "gap_eV": {"r²SCAN+rVV10": 3.37, "HSE06-D3(BJ)": 4.61}, "dipole_e_Å": -0.31}]}, "run_times": ["r²SCAN+rVV10 relaxation in our DFT code, with the learned potential PET-MAD choosing the steps, 18 runs (132 to 148 atoms): 33 to 274 s each on 16 vCPUs (AMD EPYC, Intel Xeon).", "r²SCAN+rVV10 single point in our DFT code, with a search for lower electronic states, 18 runs (132 to 148 atoms): 56 to 274 s each on 16 vCPUs (AMD EPYC, Intel Xeon).", "search for low forms with the learned potential PET-MAD and D3(BJ), 5 runs (132 to 148 atoms): 1,923 to 3,603 s each on 16 vCPUs (AMD EPYC, Intel Xeon).", "search for low forms with the learned potential PET-MAD and D3(BJ), 3 runs (132 to 136 atoms): 1,759 to 1,982 s each on 32 vCPUs (AMD EPYC, Intel Xeon).", "rev-vdW-DF2 single point in our DFT code, with a search for lower electronic states, 5 runs (132 to 148 atoms): 44 to 227 s each on 16 vCPUs (AMD EPYC, Intel Xeon, Intel Xeon 6975P-C).", "RPBE single point in our DFT code, with a search for lower electronic states, 5 runs (132 to 148 atoms): 32 to 145 s each on 16 vCPUs (AMD EPYC, Intel Xeon).", "HSE06-D3(BJ) single point in our DFT code, with a search for lower electronic states, 3 runs (132 to 136 atoms): 14 to 20 s each on one H200.", "ωB97M-V single point in our DFT code, with a search for lower electronic states, 3 runs (132 to 136 atoms): 28 to 46 s each on one H200.", "HSE06-D3(BJ) single point in our DFT code, with a search for lower electronic states, 2 runs (142 to 148 atoms): 18 s each on one H100.", "ωB97M-V single point in our DFT code, with a search for lower electronic states, 2 runs (142 to 148 atoms): 35 to 36 s each on one H100.", "search for a molecule's low forms with the learned potential OrbMol-v2, 3 runs (4 to 16 atoms): 16 to 63 s each on 8 vCPUs (AMD EPYC).", "r²SCAN+rVV10 relaxation of a molecule in our DFT code, with the learned potential OrbMol-v2 choosing the steps, 4 runs (4 to 16 atoms): 16 to 36 s each on 16 vCPUs (AMD EPYC, Intel Xeon).", "r²SCAN+rVV10 single point of a molecule in our DFT code, with a search for lower electronic states, 4 runs (4 to 16 atoms): 27 to 44 s each on 8 vCPUs (AMD EPYC).", "rev-vdW-DF2 single point of a molecule in our DFT code, with a search for lower electronic states, 3 runs (4 to 16 atoms): 20 to 45 s each on 8 vCPUs (AMD EPYC, Intel Xeon).", "RPBE single point of a molecule in our DFT code, with a search for lower electronic states, 3 runs (4 to 16 atoms): 10 to 27 s each on 8 vCPUs (AMD EPYC, Intel Xeon).", "HSE06-D3(BJ) single point of a molecule in our DFT code, with a search for lower electronic states, 2 runs (4 to 6 atoms): 21 to 23 s each on 8 vCPUs (AMD EPYC).", "ωB97M-V single point of a molecule in our DFT code, with a search for lower electronic states, 2 runs (4 to 6 atoms): 61 to 74 s each on 8 vCPUs (AMD EPYC).", "HSE06-D3(BJ) single point of a molecule in our DFT code, with a search for lower electronic states (16 atoms): 37 s on 16 vCPUs (AMD EPYC).", "ωB97M-V single point of a molecule in our DFT code, with a search for lower electronic states (16 atoms): 118 s on 16 vCPUs (Intel Xeon)."]}